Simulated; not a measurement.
{"material": "amorphous SiO₂/largely crystalline HfO₂ with an oxide layer of 50% B and 50% Dy", "family": "dipole layers between amorphous silica and largely crystalline hafnia", "design": {"dopant": "B", "codopant": "Dy", "share": 50}, "added_cations_1e14_per_cm2": {"B": 3.63, "Dy": 3.63}, "method": "Learned potentials made this structure. NEP89 quenched the two films, and PET-MAD relaxed them, and then, with every mass set to 25 u, melted the middle of the stack at 5000 K, held it at 3200 K for 4.5 ps, cooled it to 1400 K in 9 ps and then to 100 K, and relaxed it. r²SCAN in our DFT code at 500 eV (PAW, Γ point, dipole correction) then relaxed it for up to 12 steps, towards 0.12 eV/Å. Atoms tagged 0 stayed where the potentials put them, and those tagged 2 moved as one body. The undoped stacks' and crystalline oxides' values were calculated beforehand in our DFT code, with the same PAW files. A threshold shift is the vacuum step of a blank, which is the same stack with a layer of HfO₂, less this stack's. The learned potential is poor for open 4f shells, so it melted Y in place of Dy, and only the DFT relaxation tells the two apart. There Dy is trivalent, with its 4f electrons held in the core, so their levels are left out of the gap.", "check_against_measurements": "This method missed its check: for six elements, differences between mean shifts were 0.32 V off, where 0.25 was allowed and predicting no change gives 0.44. That supports a large change's direction, and not its size. The other quantities are unchecked. No measured shift was compared for B. Measured with Dy alone, in other stacks: about −0.25 V from a 1 nm cap, of which an unknown share reached the interface (Van Elshocht et al., Journal of Vacuum Science and Technology B 27, 209, 2009).", "limits": "There is no silicon channel, gate metal or fixed charge, and the layer was put at the interface by hand. The potentials have no explicit long-range electrostatics. PET-MAD's energies favour large dipoles more than r²SCAN's do, so it probably exaggerates differences between layers. The slab's free faces can set its gap. The melt's height is fixed by an assumed volume for each oxide, which the added thickness mostly repeats.", "note": "This is one small glass. Its step scatters from glass to glass by 0.6 to 1.2 V, depending on the layer, so only the mean of many is a prediction. A state's shares are as our DFT code divides it among the atoms, and another division would give other shares.", "caution": "Some of these results are doubtful; see the notes after them.", "zero_of_the_shifts": "The blank only adds HfO₂ to HfO₂, which should shift nothing, yet its vacuum step lies 0.26 ± 0.05 V from that of the stack with no layer, for an unknown cause. So the zero of these shifts is unsure by about that much, and those from the blank were mostly more negative than the measured ones.", "threshold_shift_of_all_cells_V": {"mean": -0.361, "standard_error": 0.077, "cells": 128, "mean_from_the_stack_with_no_layer": -0.097}, "r2SCAN": {"vacuum_step_hafnia_less_silica_eV": -0.442, "slab_gap_eV": 4.136, "highest_filled_state_shares": {"Si": 0.0, "O": 0.95, "Hf": 0.05, "Dy": 0.0, "B": 0.0}, "lowest_empty_state_shares": {"Si": 0.01, "O": 0.44, "Hf": 0.5, "Dy": 0.05, "B": 0.01}, "threshold_shift_V": -0.806, "largest_force_left_eV_per_angstrom": 0.155, "dopants": {"B": {"effective_coordination_number": 2.98, "oxygen_bond_angstrom": 1.375, "share_of_its_oxygens_on_Si": 0.33, "share_of_its_oxygens_on_Hf": 0.5}, "Dy": {"effective_coordination_number": 5.3, "oxygen_bond_angstrom": 2.258, "share_of_its_oxygens_on_Si": 0.23, "share_of_its_oxygens_on_Hf": 0.68}}, "Si_O_Si_bridges": 43, "oxygens_on_one_Si": 10, "O_O_bonds": 0}, "structure_from_the_learned_potentials": {"cell_angstrom": [10.5, 10.5, 29.0], "elements": "Si O O O O O O Si O Si O O Si O Si Si O O O O O O O Si O Si Si Si O Si O O Si O Si O O O Si Si O O O O O O Si Si O O O O O O Si Si O O O O O Si Si O O O O Si O Si O Si Hf O O Hf O O Hf Hf Hf O O Hf O O Hf O O O O O O Hf Hf O O Hf O O O O O O O O Hf O O Hf O O Hf Hf O O Hf O O O O O O Hf O Hf O O O Hf O O O Hf Hf Hf Hf O O O O O Hf Hf O O O O O Dy O Dy B O O B B Dy B O O O Dy O", "tags": "11101010101011101001100101010110001111101001011000011100110100110100000121111222111222112121221211121112111222122122121122212111121221212121222211111111111111111111", "positions_angstrom": [[4.539, 3.735, 13.024], [2.003, 9.767, 11.788], [9.5, 5.804, 15.971], [4.388, 4.452, 6.153], [2.529, 7.096, 11.648], [7.135, 4.186, 6.086], [1.508, 1.859, 12.045], [8.097, 5.47, 6.461], [3.175, 3.056, 13.639], [2.338, 1.19, 5.897], [6.074, 1.381, 9.899], [5.652, 2.505, 7.53], [5.422, 7.153, 9.692], [6.914, 6.528, 9.947], [8.823, 4.507, 11.627], [0.326, 8.301, 8.522], [8.208, 8.739, 11.488], [5.387, 7.601, 8.13], [7.51, 8.94, 7.064], [8.16, 3.935, 15.863], [4.17, 5.3, 12.662], [2.685, 3.723, 7.865], [7.8, 0.941, 7.654], [1.235, 3.199, 11.086], [9.202, 10.196, 5.508], [4.691, 1.843, 10.659], [0.176, 9.542, 5.84], [3.309, 5.715, 11.347], [9.549, 5.746, 5.76], [2.585, 0.618, 12.383], [9.053, 6.113, 11.507], [5.148, 8.707, 5.868], [6.307, 1.23, 8.302], [0.181, 9.492, 7.454], [1.614, 8.34, 11.19], [5.704, 3.438, 14.052], [9.523, 7.967, 9.449], [4.252, 6.075, 10.068], [7.356, 5.158, 9.191], [5.132, 10.328, 6.125], [7.926, 4.128, 10.305], [1.743, 5.409, 5.925], [5.978, 4.854, 8.367], [2.276, 4.447, 11.069], [0.517, 6.892, 7.732], [3.536, 1.949, 9.531], [6.754, 7.556, 14.569], [0.481, 6.482, 6.158], [0.49, 7.967, 5.372], [2.345, 2.781, 5.44], [3.814, 0.568, 5.58], [5.281, 8.405, 10.728], [1.557, 8.52, 9.564], [10.288, 3.68, 11.614], [2.765, 4.144, 6.295], [6.256, 7.944, 6.8], [4.924, 3.182, 11.508], [6.421, 7.558, 13.015], [8.501, 5.274, 8.036], [4.054, 0.814, 11.742], [6.557, 0.323, 5.462], [7.849, 10.387, 6.393], [5.653, 8.812, 12.251], [0.168, 8.027, 11.808], [1.267, 0.123, 5.268], [1.029, 2.614, 9.591], [5.297, 0.058, 7.75], [2.272, 2.344, 8.61], [1.971, 1.234, 7.481], [5.749, 4.013, 6.976], [7.004, 6.656, 6.181], [9.303, 7.664, 11.038], [10.003, 2.258, 23.297], [1.844, 2.089, 17.819], [1.76, 4.054, 19.875], [0.913, 5.988, 19.219], [0.516, 2.766, 15.276], [3.605, 4.007, 23.724], [2.162, 7.505, 22.202], [4.753, 5.755, 23.29], [2.516, 2.187, 15.278], [10.029, 0.471, 19.874], [5.4, 7.769, 15.484], [10.001, 5.757, 23.306], [6.003, 5.756, 21.705], [6.045, 0.505, 23.671], [0.705, 2.119, 19.569], [2.249, 9.38, 18.109], [8.853, 7.508, 23.732], [2.648, 0.453, 14.026], [8.856, 0.514, 23.732], [2.01, 0.537, 20.003], [8.854, 4.006, 23.727], [4.752, 9.252, 23.296], [0.66, 9.178, 19.501], [0.752, 9.25, 21.72], [8.129, 0.809, 14.949], [10.156, 3.895, 16.822], [8.868, 0.472, 12.201], [0.796, 4.009, 23.67], [3.811, 3.312, 16.245], [1.865, 7.544, 20.094], [7.33, 4.066, 20.06], [3.28, 9.254, 21.908], [7.214, 7.525, 20.167], [4.922, 0.223, 19.408], [4.063, 9.547, 15.068], [8.532, 2.258, 21.908], [0.796, 0.507, 23.67], [7.418, 7.507, 22.199], [4.112, 2.556, 18.95], [3.605, 7.505, 23.723], [10.004, 9.256, 23.308], [5.435, 6.818, 17.327], [8.531, 9.259, 21.921], [3.277, 5.756, 21.907], [8.639, 0.537, 18.348], [0.759, 2.256, 21.715], [7.768, 8.838, 14.989], [7.422, 0.462, 20.044], [0.751, 5.76, 21.719], [3.284, 2.254, 21.914], [6.046, 4.012, 23.671], [3.332, 0.662, 18.379], [3.605, 0.503, 23.727], [6.268, 9.233, 19.551], [1.347, 4.835, 17.401], [10.104, 9.71, 17.715], [3.621, 0.633, 16.337], [7.419, 0.508, 22.204], [4.951, 8.273, 18.394], [8.53, 5.758, 21.918], [6.045, 7.502, 23.666], [8.1, 5.808, 19.582], [7.416, 4.008, 22.199], [3.097, 3.93, 17.982], [4.752, 2.255, 23.303], [8.307, 3.83, 12.975], [6.006, 2.262, 21.72], [5.965, 10.469, 15.206], [0.795, 7.508, 23.68], [6.006, 9.251, 21.714], [2.167, 4.005, 22.198], [2.168, 0.504, 22.2], [7.315, 6.348, 17.806], [9.755, 2.364, 18.109], [4.228, 5.525, 18.064], [2.805, 8.324, 16.056], [7.312, 6.116, 15.062], [6.119, 2.259, 19.526], [9.796, 7.398, 19.378], [9.461, 2.075, 13.435], [2.066, 8.348, 17.191], [6.624, 10.134, 12.361], [9.696, 4.945, 18.715], [7.971, 10.003, 11.999], [8.295, 5.282, 15.574], [6.445, 2.298, 15.642], [7.306, 10.21, 15.008], [7.108, 1.747, 17.65], [4.365, 9.052, 13.191], [7.574, 9.3, 17.972], [9.176, 7.86, 17.179], [1.077, 7.454, 17.553]]}, "structure_after_r2SCAN": {"cell_angstrom": [10.5, 10.5, 29.0], "elements": "Si O O O O O O Si O Si O O Si O Si Si O O O O O O O Si O Si Si Si O Si O O Si O Si O O O Si Si O O O O O O Si Si O O O O O O Si Si O O O O O Si Si O O O O Si O Si O Si Hf O O Hf O O Hf Hf Hf O O Hf O O Hf O O O O O O Hf Hf O O Hf O O O O O O O O Hf O O Hf O O Hf Hf O O Hf O O O O O O Hf O Hf O O O Hf O O O Hf Hf Hf Hf O O O O O Hf Hf O O O O O Dy O Dy B O O B B Dy B O O O Dy O", "tags": "11101010101011101001100101010110001111101001011000011100110100110100000121111222111222112121221211121112111222122122121122212111121221212121222211111111111111111111", "positions_angstrom": [[4.576, 3.959, 12.916], [2.007, 9.974, 11.727], [9.665, 6.439, 15.86], [4.388, 4.452, 6.153], [2.544, 7.286, 11.632], [7.135, 4.186, 6.086], [1.48, 2.04, 12.02], [8.097, 5.47, 6.461], [3.248, 3.194, 13.448], [2.338, 1.19, 5.897], [6.081, 1.449, 9.886], [5.652, 2.505, 7.53], [5.42, 7.249, 9.7], [6.895, 6.584, 9.943], [8.812, 4.609, 11.683], [0.326, 8.301, 8.522], [8.252, 8.891, 11.403], [5.387, 7.601, 8.13], [7.51, 8.94, 7.064], [8.387, 4.523, 15.813], [4.163, 5.502, 12.572], [2.685, 3.723, 7.865], [7.8, 0.941, 7.654], [1.24, 3.363, 11.014], [9.202, 10.196, 5.508], [4.727, 1.995, 10.638], [0.176, 9.542, 5.84], [3.276, 5.894, 11.29], [9.549, 5.746, 5.76], [2.599, 0.811, 12.383], [9.012, 6.231, 11.63], [5.148, 8.707, 5.868], [6.307, 1.23, 8.302], [0.181, 9.492, 7.454], [1.616, 8.52, 11.18], [5.718, 3.823, 13.988], [9.544, 7.926, 9.458], [4.212, 6.209, 10.007], [7.342, 5.208, 9.198], [5.132, 10.328, 6.125], [7.914, 4.238, 10.367], [1.743, 5.409, 5.925], [5.978, 4.854, 8.367], [2.256, 4.619, 10.982], [0.517, 6.892, 7.732], [3.546, 2.009, 9.527], [6.875, 7.976, 14.467], [0.481, 6.482, 6.158], [0.49, 7.967, 5.372], [2.345, 2.781, 5.44], [3.814, 0.568, 5.58], [5.272, 8.546, 10.673], [1.545, 8.611, 9.548], [10.301, 3.854, 11.541], [2.765, 4.144, 6.295], [6.256, 7.944, 6.8], [5.011, 3.372, 11.414], [6.458, 7.866, 12.942], [8.501, 5.274, 8.036], [4.069, 1.036, 11.759], [6.557, 0.323, 5.462], [7.849, 10.387, 6.393], [5.667, 9.074, 12.156], [0.182, 8.163, 11.808], [1.267, 0.123, 5.268], [1.023, 2.673, 9.567], [5.297, 0.058, 7.75], [2.272, 2.344, 8.61], [1.971, 1.234, 7.481], [5.749, 4.013, 6.976], [7.004, 6.656, 6.181], [9.314, 7.75, 11.065], [10.126, 2.952, 23.116], [1.965, 2.709, 17.641], [1.91, 4.704, 19.714], [1.035, 6.633, 19.094], [0.583, 3.23, 15.15], [3.729, 4.701, 23.542], [2.286, 8.2, 22.021], [4.877, 6.45, 23.108], [2.567, 2.636, 15.221], [10.173, 1.12, 19.701], [5.567, 8.288, 15.399], [10.125, 6.452, 23.124], [6.126, 6.45, 21.524], [6.168, 1.199, 23.49], [0.838, 2.771, 19.412], [2.36, 10.053, 17.949], [8.977, 8.203, 23.551], [2.607, 0.699, 14.013], [8.98, 1.208, 23.55], [2.165, 1.236, 19.846], [8.978, 4.7, 23.546], [4.875, 9.947, 23.114], [0.769, 9.821, 19.328], [0.876, 9.945, 21.539], [8.427, 1.126, 14.807], [10.353, 4.507, 16.667], [8.953, 0.624, 12.052], [0.92, 4.703, 23.489], [3.59, 4.092, 15.939], [2.0, 8.219, 19.916], [7.456, 4.753, 19.88], [3.404, 9.948, 21.727], [7.348, 8.214, 19.986], [5.069, 0.917, 19.29], [4.235, 10.066, 14.987], [8.656, 2.953, 21.727], [0.92, 1.202, 23.489], [7.542, 8.202, 22.017], [4.294, 3.188, 18.616], [3.728, 8.2, 23.541], [10.127, 9.951, 23.126], [5.563, 7.464, 17.274], [8.655, 9.954, 21.74], [3.4, 6.45, 21.725], [8.782, 1.183, 18.169], [0.883, 2.951, 21.533], [7.928, 9.234, 14.842], [7.568, 1.162, 19.85], [0.874, 6.455, 21.537], [3.407, 2.949, 21.732], [6.169, 4.707, 23.489], [3.491, 1.304, 18.242], [3.729, 1.198, 23.545], [6.408, 9.918, 19.39], [1.47, 5.539, 17.284], [10.235, 10.37, 17.528], [3.817, 1.216, 16.198], [7.543, 1.203, 22.022], [5.051, 8.931, 18.313], [8.654, 6.453, 21.736], [6.168, 8.196, 23.485], [8.244, 6.487, 19.425], [7.54, 4.703, 22.017], [3.211, 4.595, 17.774], [4.875, 2.95, 23.121], [8.403, 3.812, 13.024], [6.129, 2.956, 21.538], [6.19, 10.945, 15.024], [0.919, 8.202, 23.499], [6.129, 9.946, 21.532], [2.291, 4.7, 22.016], [2.292, 1.199, 22.018], [7.47, 7.018, 17.633], [9.885, 3.027, 17.969], [4.457, 6.082, 17.973], [3.056, 8.843, 16.031], [7.459, 6.553, 14.911], [6.273, 2.952, 19.305], [9.918, 8.074, 19.234], [9.779, 2.146, 13.268], [2.216, 8.974, 17.09], [6.677, 10.37, 12.147], [9.832, 5.602, 18.584], [8.028, 10.181, 11.851], [8.483, 5.863, 15.503], [6.983, 2.833, 15.307], [7.502, 10.604, 14.878], [7.26, 2.363, 17.408], [4.431, 9.402, 13.133], [7.698, 9.954, 17.794], [9.319, 8.497, 17.017], [1.178, 8.131, 17.416]]}, "notes_on_the_results": {"known_limit": "Where our DFT code holds a lanthanide's 4f shell in the core, it uses pslibrary's PAW files with an added f projector. That projector was set by agreement with VASP, so a repeat in VASP isn't wholly independent. "}, "run_times": ["melt and quench of 2 cells with the learned potential PET-MAD, 64 runs (164 atoms): 2,063 to 5,415 s each on 4 vCPUs (AMD EPYC, Intel Xeon).", "r²SCAN relaxation in our DFT code, 128 runs (164 atoms): 121 to 945 s each on 16 vCPUs (AMD EPYC, Intel Xeon).", "HSE06 single point in our DFT code, 4 runs (164 atoms): 488 to 1,310 s each on 16 vCPUs (AMD EPYC, Intel Xeon)."]}